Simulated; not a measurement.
{"formula": "TiSbS3", "space_group": "Pnma", "property": "dielectric response", "method": {"name": "r²SCAN+U+rVV10 (U = 1.4 eV on Ti) finite displacements for the vibrations and the Born charges, by forces and Berry phases, and HSE06 perturbation theory for the electronic permittivity, at 0 K, in its magnetic order", "program": "dft", "known_error": "In our tests of this method on magnetic insulators in which HSE06 gave a value, most of them with a U, the electronic permittivity was typically 5% from the measured one (12 crystals, whose mean errors reached 10%), and the static one typically 7% (15, many measured at room temperature, whose mean errors reached 21%), but no tested crystal was made of layers or chains."}, "notes": ["Perturbation theory here doesn't take r²SCAN with spin, so the electronic permittivity is HSE06's, on the same structure.", "HSE06, or a U, can also open a gap in a crystal that is really a metal, and an insulator's response then doesn't apply to it.", "The indices and the reflectance, at normal incidence, hold well below the gap and above the vibrations, and the polarisability is by Clausius and Mossotti's relation. A single permittivity is a mean over directions, and the single index and the reflectance follow from the mean electronic permittivity. The principal indices are listed lowest first, and the birefringence is their spread.", "Tensors have x along a and y in the plane of a and b.", "The listed frequencies are harmonic, at Γ and transverse, with each degenerate set given once. Stability away from Γ wasn't calculated.", "The static permittivity is for a cell that keeps its shape, so it leaves out any part from a piezoelectric strain.", "The remaining notes are on the crystal's structure and ground state.", "Without a U, r²SCAN+rVV10 can turn an insulating sulfide or selenide with moments into a metal, as r²SCAN did GaV₄S₈ in our tests, though most such metals had no gap in HSE06 either.", "r²SCAN+rVV10 can give a metal moments that are too large, or that the real one lacks, and can choose the wrong order."], "caution": "Some of these results are doubtful; see the notes after them.", "structure": {"cell": {"a": 8.717, "b": 3.618, "c": 13.454}, "sites": [["Ti", "4c", 0.1349, 0.25, 0.0412], ["Sb", "4c", 0.0299, 0.25, 0.6545], ["S", "4c", 0.0112, 0.25, 0.8835], ["S", "4c", 0.1727, 0.25, 0.4905], ["S", "4c", 0.286, 0.25, 0.2049]], "relaxed_in": "r²SCAN+rVV10", "starting_structure": "a calculated one from the Alexandria database"}, "values": {"static_permittivity": 23.5, "electronic_permittivity": 9.1, "ionic_permittivity": 14.4, "refractive_index": 3.02, "principal_refractive_indices": [2.902, 2.961, 3.181], "birefringence": 0.279, "reflectance_below_the_gap": 0.252, "electronic_polarisability_Å3_per_formula_unit": 18.9, "static_permittivity_tensor": [[21.5, 0, 0], [0, 15.1, 0], [0, 0, 33.8]], "electronic_permittivity_tensor": [[10.1, 0, 0], [0, 8.77, 0], [0, 0, 8.42]], "born_charges_e": [{"site": "Ti", "mean": 2.65, "tensor": [[3.76, 1.93, -0.35], [1.18, 2.88, -0.26], [0.04, -0.1, 1.31]]}, {"site": "Sb", "mean": 3.8, "tensor": [[4.08, 0.03, 0.03], [-0.02, 2.76, 0.26], [0.01, -0.13, 4.55]]}, {"site": "S1", "mean": -2.57, "tensor": [[-2.8, 0.12, -0.09], [0.04, -2.74, -0.73], [0.06, 0.15, -2.17]]}, {"site": "S2", "mean": -1.97, "tensor": [[-2.96, -0.01, -0.06], [-0.11, -1.74, 0.1], [0.01, -0.08, -1.21]]}, {"site": "S3", "mean": -1.91, "tensor": [[-2.09, -0.32, 0.1], [0.02, -1.16, 0.29], [0.11, 0.14, -2.48]]}], "infrared_active_frequencies_cm-1": [42, 45, 55, 57, 61, 70, 90, 93, 102, 115, 118, 122, 146, 150, 185, 196, 221, 222, 229, 239, 245, 251, 253, 257, 258, 260, 264, 264, 265, 276, 282, 288, 295, 296, 297, 304, 328, 329, 335, 352, 367, 383], "permittivity_that_each_adds": [0.05, 0.05, 4.72, 3.01, 0.01, 0.01, 0.0, 0.56, 0.62, 0.03, 0.01, 0.12, 0.14, 0.07, 0.43, 1.37, 0.01, 0.0, 0.0, 0.03, 0.01, 0.0, 0.06, 0.45, 0.98, 0.0, 0.0, 0.02, 0.02, 0.34, 0.19, 0.22, 0.02, 0.15, 0.23, 0.0, 0.02, 0.04, 0.01, 0.12, 0.24, 0.01], "other_optical_frequencies_cm-1": [44, 63, 75, 92, 127, 176, 195, 224, 263, 265, 282, 293, 301, 326, 338], "highest_polar_longitudinal_frequency_cm-1": 387}, "ground_state": {"method": "r²SCAN+rVV10", "program": "dft", "energy_above_hull_meV_per_atom": 33, "magnetic_order": "ferromagnetic", "kind_of_order_is_decided_in_this_method": false}, "notes_on_the_results": {"notes": ["In r²SCAN+rVV10 the gap is under 0.3 eV, so the crystal was relaxed again in r²SCAN+U+rVV10, with a U of 1.4 eV on Ti. These results are for that crystal, and the structure that is given is the one from which it began. The new cell is 2.5% larger, with the space group P2_12_12_1, and its gap on the k-mesh is 0.68 eV. Any axes, sites and symmetries in these results are that group's.", "Of the 14.4 that the ions add to the mean permittivity, 4.72 comes from the vibration at 55 cm⁻¹ (kinetic energy 55% Sb, 28% S and 17% Ti), 3.01 from that at 57 cm⁻¹ (66% Sb, 23% S and 11% Ti) and 1.37 from that at 196 cm⁻¹ (84% S and 14% Ti). The polar vibrations' mean frequency, weighted by what each adds and taken over inverse squares, is 73 cm⁻¹.", "The lowest optical vibration's kinetic energy is 50% Sb, 33% S and 17% Ti, and the highest one's 57% S and 41% Ti.", "The crystal has no gap in r²SCAN+rVV10, and a separate run found one of 0.81 eV in HSE06. That gap is from a start with the d or f orbitals filled another way, which ends 3 meV per atom below the usual start, with no atom moved. That gap is without spin–orbit coupling, which could narrow or close it. A run from such a start needn't keep the magnetic order.", "Where the gap without exact exchange is narrow or closed, as it is here, HSE06's electronic permittivity can be far off.", "For comparison, the crystal was relaxed again and calculated wholly in PBEsol, with a U of 4 eV on Ti, without dispersion forces. Against the new cell's, its volume there is 1.3% smaller. Its gap on the k-mesh is then 1.06 eV. That gives a mean electronic permittivity of 10.26 and a static one of 28.1, with the lowest vibration at 39 cm⁻¹. That relaxation, and any run in PBEsol with phonons or Berry phases, count in this record's times, but not in its values.", "The remaining notes are on the crystal's structure and ground state.", "The magnetic order is undecided, since the lowest states are too close to rank with confidence."]}, "run_times": {"this_property": ["r²SCAN+U+rVV10 single point, 6 runs (20 atoms, spin-polarised): from 23 s to 47 s (both of those: 20 k-points) on 4 vCPUs (Intel Xeon), summing to 3.4 min.", "r²SCAN+U+rVV10 single point (20 atoms, 128 k-points, spin-polarised): 39 s on 16 vCPUs (Intel Xeon).", "r²SCAN+U+rVV10 search for the lowest filling of the orbitals, 3 runs (20 atoms, spin-polarised, light settings): from 68 s (6 k-points) to 5.6 min (8 k-points) on 4 vCPUs (Intel Xeon), summing to 12 min.", "r²SCAN+U+rVV10 relaxation, 4 runs (20 atoms, spin-polarised): from 34 s (84 k-points, 2 steps) to 67 s (48 k-points, 10 steps) on 16 vCPUs (Intel Xeon), summing to 3.0 min.", "r²SCAN+U+rVV10 single point with band energies, 2 runs (20 atoms, 84 k-points, spin-polarised): 40 s (bands at 4 k-points) and 1.9 min (bands at 88 k-points) on 16 vCPUs (Intel Xeon).", "r²SCAN+U+rVV10 finite-difference Γ-point phonons with their ground state (20 atoms, 84 k-points, spin-polarised): 29 min on 16 vCPUs (Intel Xeon).", "r²SCAN+U+rVV10 single point with Berry-phase polarisation, 31 runs (20 atoms, 150 k-points, spin-polarised): 54 s to 2.7 min each on 16 vCPUs, summing to 58 min.", "HSE06 single point (20 atoms, 20 k-points, spin-polarised): 11 min on 16 vCPUs (Intel Xeon).", "HSE06 DFPT permittivity and Born charges with their ground state (20 atoms, 20 k-points, further k-points of its own for the field's response, spin-polarised): 17 min on 32 vCPUs (Intel Xeon).", "PBEsol+U single point, 4 runs (20 atoms, spin-polarised): from 28 s (12 k-points, light settings) to 40 s (20 k-points) on 4 vCPUs (Intel Xeon), summing to 2.2 min.", "PBEsol+U search for the lowest filling of the orbitals, 2 runs (20 atoms, 6 k-points, spin-polarised, light settings): 2.7 to 3.5 min each on 4 vCPUs (Intel Xeon).", "PBEsol+U relaxation, 2 runs (20 atoms, spin-polarised): 59 s (84 k-points, 2 steps) and 99 s (20 k-points, 10 steps) on 16 vCPUs (Intel Xeon).", "PBEsol+U single point with band energies, 2 runs (20 atoms, 84 k-points, spin-polarised): 24 s (bands at 4 k-points) and 62 s (bands at 67 k-points) on 16 vCPUs (Intel Xeon).", "PBEsol+U DFPT Γ-point phonons, permittivity and Born charges with their ground state (20 atoms, 60 k-points, 864-point k-mesh for the field's response in a reduced basis, spin-polarised): 37 min on 32 vCPUs (Intel Xeon).", "Together these used 59 vCPU-hours."]}}